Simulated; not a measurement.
{"formula": "Rb2NaUS4", "space_group": "P2/m", "property": "refractive index and optical absorption", "method": {"name": "r²SCAN+rVV10 by independent particles, moved to HSE06's gap, without excitons, local fields, phonons or spin–orbit coupling", "program": "dft", "known_error": "We have no test on magnets, and in our tests on 54 other crystals with direct gaps over 1.2 eV, it missed the refractive index measured below the gap by 3% on average."}, "notes": ["Spin–orbit coupling, which is left out, splits a partly filled f shell, and may change the gap and this spectrum markedly.", "The onsets share the error of HSE06's gap. We have no test on such magnets, and in our tests on four magnetic dioxides of actinides HSE06 missed the measured gap by 0.3 eV on average.", "The remaining notes are on the crystal's structure and ground state.", "A partly filled 5f shell has several states in r²SCAN, and a calculation can end in one that is up to 0.1 eV per atom above the lowest, with another gap and another ranking of the magnetic orders.", "The ground state's moments on uranium are the spins alone, without the orbital moments that spin–orbit coupling brings. The real moments on uranium, and their order, may be quite different, or they may vanish.", "r²SCAN puts the filled 5f levels of uranium too high and the empty ones too low, so the real gap may be much wider than r²SCAN's.", "With spin–orbit coupling a gap in r²SCAN+rVV10 is usually too narrow, so it needn't be nearer the real one than the gap without.", "r²SCAN+rVV10 can choose the wrong magnetic order, or give one to a crystal that really has none."], "caution": "Some of these results are doubtful; see the notes after them.", "structure": {"cell": {"a": 7.035, "b": 4.142, "c": 7.861, "beta": 107.27}, "sites": [["Rb", "1a", 0, 0, 0], ["Rb", "1e", 0.5, 0.5, 0], ["Na", "1f", 0, 0.5, 0.5], ["U", "1g", 0.5, 0, 0.5], ["S", "2m", 0.268, 0, 0.6922], ["S", "2n", 0.2895, 0.5, 0.3102]], "relaxed_in": "r²SCAN+rVV10", "starting_structure": "a calculated one from the Alexandria database"}, "values": {"refractive_index_at_long_wavelengths": 2.13, "electronic_permittivity": 4.55, "refractive_index_at_589_nm": 2.26, "refractive_index_at_589_nm_by_polarisation": {"at 52° from c": 2.08, "along b": 2.3, "at 34° from a": 2.39}, "birefringence_at_long_wavelengths": 0.235, "birefringence_at_589_nm": 0.304, "abbe_number": null, "onset_of_direct_absorption_at_1_per_μm_eV": 2.71, "onset_above_band_gap_eV": 0.38, "onset_of_direct_absorption_at_10_per_μm_eV": 3.35, "direct_absorption_at_589_nm_per_μm": 0, "efficiency_of_an_ideal_solar_cell_0.5_μm_thick_by_direct_absorption_percent": 7.1}, "ground_state": {"method": "r²SCAN+rVV10", "program": "dft", "energy_above_hull_meV_per_atom": 16, "magnetic_order": "antiferromagnetic"}, "notes_on_the_results": {"notes": ["Every transition is moved up by 1.19 eV, which makes the least direct gap 2.32 eV, as in HSE06. That is also its band gap.", "The transition across r²SCAN+rVV10's least direct gap is forbidden or nearly so: its Kane energy 2|p|²/m is under 0.01 eV. No transition at that point up to 3.0 eV higher has a mean Kane energy of 1 eV.", "Direct absorption that is under 1 per μm, but can still matter in a thick piece, begins at the least direct gap of 2.32 eV.", "Some polarisation reaches 1 per μm at 2.66 eV, and at 3.23 eV all of them do, a spread of 0.56 eV. The first polarisation lies at 32° from a and the last at 38° from c, 79° apart.", "Up to 9 eV, the mean ε₂, smoothed by 0.1 eV, has peaks of 3.5 at 3.9 eV, 5.3 at 5.3 eV, 4.8 at 6.3 eV and 3.4 at 7.9 eV.", "The mean index rises by 0.1347 from 656 to 486 nm, for an Abbe number of 9.4, which doesn't count, since the crystal absorbs at or near those wavelengths.", "Sunlight (AM1.5G) offers 8.6 mA/cm² above the band gap of 2.32 eV, of which a film 500 nm thick on a mirror, with no reflection at its front, absorbs 3.8. With only the radiative loss of a perfect absorber with that gap, a film's efficiency would be 7.1%. That is as uncertain as the absorption near the edge.", "The shift exceeds the gap that it corrects, so the strength of the absorption near the edge is uncertain. Where that absorption is strong, the index is uncertain too, even at long wavelengths. In a magnet one shift for all transitions is crude, and those within an ion's own shell, which colour many such crystals, are missing. With uranium, spin–orbit coupling could lower the edge by anything from almost nothing to about 1.2 eV, and no value from this spectrum is corrected for that. If p, d or f levels of uranium form a band edge, spin–orbit coupling mixes them, which can brighten a weak or forbidden transition, though not one that parity forbids, and can shrink the spread between polarisations. r²SCAN+rVV10 misplaces the f levels of uranium, so the transitions from or to them are unreliable."]}, "run_times": {"this_property": ["HSE06 single point with band energies, 2 runs (16 atoms, 24 k-points, bands at 4 k-points, spin-polarised): 9.2 to 10 min each on 16 vCPUs (Intel Xeon).", "PBEsol+U single point, 2 runs (16 atoms, 6 k-points, spin-polarised): 11 to 23 s each on 4 vCPUs (Intel Xeon).", "PBEsol+U search for the lowest filling of the orbitals (16 atoms, 6 k-points, spin-polarised, light settings): 3.0 min on 4 vCPUs (Intel Xeon).", "r²SCAN+rVV10 single point with independent-particle optics, 2 runs (16 atoms, 105 k-points, spin-polarised): 81 s (1 k-point for the optics, 49 empty bands) and 13 min (103 empty bands, k·p interpolation between the k-points) on 16 vCPUs (Intel Xeon).", "Together these used 9.2 vCPU-hours."]}}